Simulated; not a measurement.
{"formula": "CsHSO4", "space_group": "P2_1/c", "property": "relaxed structure and formation energy", "method": {"name": "r²SCAN", "program": "dft", "known_error": "On oxides and halides in our tests, it missed measured formation enthalpies by 0.07 eV per atom and volumes by 1% on average. Its competing phases and elements may have used one too. Put on one zero, their energies agreed within 0.13 meV per atom in nine of ten, but about one magnetic run in fifty ended in another state."}, "notes": ["The hull is built from a list of measured and predicted phases of these elements, in the same method. Most of those were relaxed by a learned potential and then loosely by DFT, which in a few left the potential's cell as it was.", "A label such as O1 counts that element's sites, in the structure's order.", "The formation energy is relative to bcc Cs, H₂ molecules, orthorhombic S₈ and O₂ molecules.", "The gap in r²SCAN is typically 20 to 30% too narrow, by our tests."], "values": {"formation_energy_eV_per_atom": -1.675, "energy_above_hull_meV_per_atom": 0, "cohesive_energy_eV_per_atom": 4.15, "band_gap_eV": 6.35, "gap_is_direct": true, "least_direct_gap_eV": 6.35, "density_g_per_cm3": 3.32, "volume_Å3_per_atom": 16.42, "magnetic_order": "none", "dimensions_of_bonding": 3, "is_polar": false, "nearest_neighbours_Å": {"H–O": 1.01, "S–O": 1.44, "Cs–O": 3.13}, "neighbours": {"Cs": "10 O at 3.13 to 3.54 Å [2 more O at 3.74 to 3.75 Å]", "H": "1 O at 1.01 Å, facing 1 O at 1.56 Å (O–H···O 179°)", "S": "4 O at 1.44 to 1.59 Å", "O1 and O2": "1 S at 1.44 to 1.45 Å and 3 Cs at 3.13 to 3.54 Å", "O3": "1 H at 1.01 Å, 1 S at 1.59 Å and 2 Cs at 3.14 and 3.46 Å", "O4": "1 S at 1.48 Å and 2 Cs at 3.19 and 3.36 Å"}, "shortest_distances_of_other_pairs_Å": {"Cs–S": 3.84}, "lowest_mixture_of_other_formulas": [{"formula": "Cs3(HSO4)(SO4)", "space_group": "Cm", "share_of_atoms": 0.5, "formation_energy_eV_per_atom": -1.859, "structure_is_by_analogy": true}, {"formula": "Cs(H2SO4)(HSO4)", "space_group": "P2_1/c", "share_of_atoms": 0.5, "formation_energy_eV_per_atom": -1.453, "structure_is_from": "the Materials Project"}], "energy_above_that_mixture_meV_per_atom": -19}, "measured": ["Measured at an unlisted temperature: a = 8.214 Å, b = 5.809 Å, c = 10.984 Å and β = 119.39° (Itoh et al., Acta Crystallographica C, 1990; COD 9007745). The relaxed volume is 0.7% larger. In the measured cell, the relaxed fractional coordinates put every atom but H within 0.04 Å of its measured place, and every H within 0.46 Å. A measured place of H is often rough, above all where it was found with X-rays, which hardly see H and put it too near the atom that it is bonded to.", "Measured: density 3.352 g/cm³ (289 K).", "Measured: formation enthalpy -1158.1 kJ/mol (298 K).", "Measured: formation enthalpy -1158.1 kJ/mol, or -1.7147 eV/atom (298 K).", "Measured: volume 16.35 Å³/atom (diffraction).", "Measured: volume 16.31 Å³/atom (diffraction)."], "structure": {"cell": {"a": 8.195, "b": 5.792, "c": 11.084, "beta": 119.07}, "sites": [["Cs", "4e", 0.2143, 0.2417, 0.3464], ["H", "4e", 0.5335, 0.0096, 0.7832], ["S", "4e", 0.2555, 0.7336, 0.1019], ["O", "4e", 0.1083, 0.7376, 0.96], ["O", "4e", 0.1965, 0.7463, 0.206], ["O", "4e", 0.3717, 0.5388, 0.6167], ["O", "4e", 0.3869, 0.5397, 0.1292]], "relaxed_in": "r²SCAN", "before_relaxation": {"source": "a measured one from the Crystallography Open Database", "space_group": "P2_1/c", "cell": {"a": 8.214, "b": 5.809, "c": 10.984, "beta": 119.39}, "sites": [["Cs", "4e", 0.2119, 0.243, 0.3477], ["H", "4e", 0.474, 0.006, 0.776], ["S", "4e", 0.2541, 0.7359, 0.1026], ["O", "4e", 0.1071, 0.7404, 0.9608], ["O", "4e", 0.1992, 0.748, 0.2083], ["O", "4e", 0.3696, 0.5401, 0.618], ["O", "4e", 0.3842, 0.5444, 0.1293]]}}, "notes_on_the_results": {"notes": ["DFT reaches this structure both by itself and after a learned potential has taken the relaxation's first steps. No distortion of lower symmetry was looked for, except any that an order of spins or orbitals brings, so the crystal may be unstable against one.", "Another structure of this formula, one from the Materials Project in space group P2_1/m, lies 11 meV per atom above the crystal.", "The relaxed crystal is itself among the listed phases, one from the Materials Project, and the Materials Project or the COD lists a sample in its space group.", "No moments survive from a start with parallel spins.", "The band gap is direct, at Γ. The valence bands are as high at a point near k = (0.14, 0.02, 0.03), to within 0.01 eV. Here k is in the reciprocal axes of the conventional cell."]}, "run_times": {"relaxation_and_ground_state": ["r²SCAN single point, 3 runs (28 atoms): from 11 s (24 k-points, spin-polarised) to 16 s (96 k-points) on 16 vCPUs (AMD EPYC), summing to 40 s.", "r²SCAN relaxation, 2 runs (28 atoms): 18 s (24 k-points, 7 steps) and 25 s (18 k-points, 14 steps) on 16 vCPUs (AMD EPYC).", "r²SCAN single point with band energies, 2 runs (28 atoms, 24 k-points): 12 s (bands at 22 k-points) and 18 s (bands at 62 k-points) on 16 vCPUs (AMD EPYC).", "Together these used 30 vCPU-minutes."]}}